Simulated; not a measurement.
{"formula": "FrSbTeO6", "space_group": "Imma", "property": "refractive index and optical absorption", "method": {"name": "r²SCAN by independent particles, moved to HSE06's gap, without excitons, local fields, phonons or spin–orbit coupling", "program": "dft", "known_error": "In our tests on 54 crystals with direct gaps over 1.2 eV, it missed the refractive index measured below the gap by 3% on average, while Abbe numbers were about a quarter too high, and absorption near the edge was often only half the measured."}, "notes": ["If p, d or f levels of Sb and Te form a band edge, spin–orbit coupling mixes them, which can brighten a weak or forbidden transition, though not one that parity forbids, and can shrink the spread between polarisations.", "The onsets share the error of HSE06's gap. In our tests on 31 oxides and halides of Zn, Cd, Ga, In, Ge, Sn or Sb, HSE06's gap was nearly always narrower than the measured one, by 0.55 eV on average.", "The remaining notes are on the crystal's structure and ground state.", "Rough estimates, from structures that learned potentials relaxed, put some other structures of this formula higher, and DFT didn't calculate them.", "Nearly all the compounds of Fr from which the hull is built are copies of like elements' compounds, so a missing competing phase is likelier than usual.", "The gap in r²SCAN is typically 20 to 30% too narrow, by our tests."], "caution": "Some of these results are doubtful; see the notes after them.", "values": {"refractive_index_at_long_wavelengths": 1.89, "electronic_permittivity": 3.58, "refractive_index_at_589_nm": 1.94, "refractive_index_at_589_nm_by_polarisation": {"along a": 1.94, "along b": 1.93, "along c": 1.93}, "birefringence_at_long_wavelengths": 0.014, "birefringence_at_589_nm": 0.014, "abbe_number": null, "onset_of_direct_absorption_at_1_per_μm_eV": 3.33, "onset_above_band_gap_eV": 0.85, "onset_of_direct_absorption_at_10_per_μm_eV": 4.59, "direct_absorption_at_589_nm_per_μm": 0, "efficiency_of_an_ideal_solar_cell_0.5_μm_thick_by_direct_absorption_percent": 1.6}, "structure": {"cell": {"a": 7.234, "b": 7.275, "c": 10.278}, "sites": [["Fr", "4e", 0, 0.25, 0.6242], ["Sb", "4c", 0.25, 0.25, 0.25], ["Te", "4a", 0, 0, 0], ["O", "4e", 0, 0.25, 0.3214], ["O", "4e", 0, 0.25, 0.9321], ["O", "16j", 0.1913, 0.052, 0.1227]], "relaxed_in": "r²SCAN", "starting_structure": "a guess, made by putting other elements into another crystal's structure, with its cell estimated from like compounds, by learned potentials and a fit to DFT's volumes"}, "ground_state": {"method": "r²SCAN", "program": "dft", "energy_above_hull_meV_per_atom": 0, "magnetic_order": "none"}, "notes_on_the_results": {"notes": ["Every transition is moved up by 1.00 eV, which makes the least direct gap 2.87 eV, as in HSE06. The band gap in HSE06 is 2.48 eV, and without phonons nothing is absorbed between the two.", "The transition across r²SCAN's least direct gap, at Γ, is forbidden or nearly so: its Kane energy 2|p|²/m is under 0.01 eV. The first transition at that point whose mean Kane energy is 1 eV or more lies 0.40 eV higher.", "Direct absorption that is under 1 per μm, but can still matter in a thick piece, begins at the least direct gap of 2.87 eV.", "Some polarisation reaches 1 per μm at 3.28 eV, and at 3.43 eV all of them do, a spread of 0.15 eV. By axis, it is first reached at 3.43 eV along a, 3.28 eV along b and 3.35 eV along c.", "Up to 10 eV, the mean ε₂, smoothed by 0.1 eV, has a peak of 1.7 at 7.5 eV.", "The mean index rises by 0.0364 from 656 to 486 nm, for an Abbe number of 25.7, which doesn't count, since with phonons the crystal would absorb some of that light across its indirect gap.", "Sunlight (AM1.5G) offers 6.4 mA/cm² above the band gap of 2.48 eV, of which a film 500 nm thick on a mirror, with no reflection at its front, absorbs 0.8 by direct transitions. With only the radiative loss of a perfect absorber with that gap, a film's efficiency would be 1.6%. With so indirect a gap a real film also absorbs with a phonon's help, as silicon does, and could be far more efficient."]}, "run_times": {"this_property": ["HSE06 single point with band energies (18 atoms, 4×4×4 k-mesh, bands at 2 k-points): 35 s on 32 vCPUs (Intel Xeon).", "r²SCAN single point with independent-particle optics, 2 runs (18 atoms, 72 k-points): 37 s (1 k-point for the optics, 27 empty bands) and 13 min (57 empty bands, k·p interpolation between the k-points) on 4 vCPUs (Intel Xeon).", "Together these used 73 vCPU-minutes."]}}